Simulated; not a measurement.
{"formula": "TaNi2Te3", "space_group": "P2_1/m", "property": "plasma frequency and Fermi velocity", "method": {"name": "r²SCAN+rVV10", "program": "The DFT code and BoltzTraP2 26.3.1", "known_error": "In our tests on 28 metals, its plasma frequencies missed the measured ones by 13% in the median and were mostly too high, most of all in the magnets Fe and FeSn, at 1.7 and 2.6 times the measured."}, "notes": ["BoltzTraP2 interpolated the bands from 4348 irreducible k-points. The sums over the Fermi surface are at 300 K, without spin–orbit coupling. The plasma frequency is Drude's, unscreened. All electrons are taken to have one mean free path λ, which isn't calculated. Correlations that make electrons heavier are left out."], "structure": {"cell": {"a": 7.618, "b": 3.699, "c": 10.232, "beta": 108.59}, "sites": [["Ni", "2e", 0.0393, 0.25, 0.4325], ["Ni", "2e", 0.5965, 0.25, 0.0918], ["Ta", "2e", 0.2092, 0.25, 0.6995], ["Te", "2e", 0.5779, 0.25, 0.8385], ["Te", "2e", 0.7222, 0.25, 0.4964], ["Te", "2e", 0.948, 0.25, 0.1682]], "relaxed_in": "r²SCAN+rVV10", "starting_structure": "a calculated one from the Materials Project"}, "values": {"plasma_frequency_eV": 1.94, "rms_fermi_velocity_1e5_m_per_s": 3.01, "resistivity_times_mean_free_path_1e-16_ohm_m2": 42.5, "lowest_plasma_frequency_eV": 0.65, "highest_plasma_frequency_eV": 3.04, "resistivity_times_mean_free_path_along_best_axis_1e-16_ohm_m2": 18.0, "resistivity_times_mean_free_path_along_worst_axis_1e-16_ohm_m2": 277}, "ground_state": {"method": "r²SCAN+rVV10", "program": "dft", "energy_above_hull_meV_per_atom": 2, "magnetic_order": "none"}, "notes_on_the_results": {"notes": ["The plasma frequency is 3.04 eV along b, 1.26 at 8° from [101] and 0.65 at 9° from [10−1], with a root mean square of 1.94. On their own k-mesh, these sums have 0.36 states per eV and atom at the Fermi level.", "The resistivity times λ is 18.0 × 10⁻¹⁶ Ω m² along b, 87.5 at 8° from [101] and 277 at 9° from [10−1], with a harmonic mean of 42.5."]}, "run_times": {"this_property": ["r²SCAN+rVV10 single point with band energies, 13 runs (12 atoms, 160 k-points): from 9 s (bands at 84 k-points) to 68 s (bands at 1,087 k-points) on 16 vCPUs (AMD EPYC), summing to 8.1 min.", "BoltzTraP2, band interpolation and Boltzmann transport, 4 runs (12 atoms, 6 bands): from 2 s (84 irreducible k-points) to 9 s (1,534 irreducible k-points) on 4 vCPUs (AMD EPYC), summing to 17 s.", "BoltzTraP2, band interpolation and Boltzmann transport (12 atoms, 6 bands, 4,348 irreducible k-points): 68 s on 32 vCPUs (AMD EPYC).", "Together these used 2.8 vCPU-hours."]}}